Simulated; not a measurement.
{"formula": "YSc2Al2", "space_group": "Cmcm", "property": "orbital make-up of the electronic states", "method": {"name": "r²SCAN, with Löwdin's projections of the states", "program": "our DFT code", "known_error": "In our tests on 61 crystals, our DFT code and VASP agreed within 0.05 eV on a centre and 1 point on a share nine times in ten, but another choice of orbitals often changes a share by 10 to 60% of itself, and typically moves a centre by 0.1 eV, or by 0.3 for an early metal's d and 0.7 for a metal's p."}, "notes": ["Our DFT code projects the states on free atoms' orbitals, made orthogonal by Löwdin's method, and our own script averages over energy, so counts and shares are approximate.", "A shell's centre is the mean energy of the middle 80% of its filled states, over all its element's atoms, and its marks are the means around their 10% and 90% points. Its count includes its share of the bonds, so a formally empty shell has one too.", "Energies are from the Fermi level, and states are counted down to −17 eV. A shell may have gaps between its marks, so its centre is a mean and needn't be a level. Weight in a distant band can pull a mark far out, and the centre too.", "Densities of states are of both spins, and are converged to about 5%, except beside narrow peaks and in dips. Those at the Fermi level are averaged over about 0.1 eV, so beside a steep edge they take in its tail.", "The rest of the states lies in shells that aren't named, such as most elements' outer s, or in no orbital, as between the atoms. Most metals' empty p shells aren't projected on, so their neighbours' counts and shares take in part of that weight.", "The d shells of Y and Sc are wide enough to take in part of the neighbours' states, so their weight in the filled states and at the Fermi level can be too high."], "values": {"filled_shells": {"Y 4d": {"electrons_per_atom": 2.3, "centre_eV": -1.7, "lower_mark_eV": -4.7, "upper_mark_eV": -0.2}, "Sc 3d": {"electrons_per_atom": 1.9, "centre_eV": -1.24, "lower_mark_eV": -3.8, "upper_mark_eV": -0.2}, "Al 3p": {"electrons_per_atom": 2.4, "centre_eV": -2.23, "lower_mark_eV": -5.0, "upper_mark_eV": -0.7}}, "states_at_the_fermi_level_per_eV_per_atom": 0.62, "mean_states_per_eV_per_atom_in_ranges_from_the_fermi_level": {"−1.5 to 0 eV": 0.73, "−0.3 to 0 eV": 0.79, "0 to 0.3 eV": 0.48, "0 to 1.5 eV": 1.01}, "shares_at_the_fermi_level_percent": {"Sc 3d": 48, "Y 4d": 28, "Al 3p": 15, "the rest": 9}, "states_at_the_fermi_level_per_eV_per_atom_of_its_element": {"Y 4d": 0.86, "Sc 3d": 0.75, "Al 3p": 0.24}}, "structure": {"cell": {"a": 3.475, "b": 25.445, "c": 4.989}, "sites": [["Y", "4c", 0, 0.1455, 0.25], ["Sc", "4c", 0, 0.7635, 0.25], ["Sc", "4c", 0, 0.9505, 0.25], ["Al", "4c", 0, 0.3555, 0.25], ["Al", "4c", 0, 0.5439, 0.25]], "relaxed_in": "r²SCAN", "starting_structure": "a calculated one from the Alexandria database"}, "ground_state": {"method": "r²SCAN", "program": "our DFT code", "energy_above_hull_meV_per_atom": 61, "magnetic_order": "none"}, "notes_on_the_results": {"notes": ["Within 1.5 eV of the Fermi level the density of states, per eV and atom and averaged over about 0.1 eV, is highest (1.83) at +1.35 eV. Within 1.5 eV of the Fermi level it is lowest (0.41) at +0.35 eV."]}, "run_times": {"this_property": ["Our DFT code, r²SCAN single point with density of states (10 atoms, 700 k-points, 4,693-point k-mesh for the density of states): 47 s on 16 vCPUs (AMD EPYC)."]}}